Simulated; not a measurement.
{"formula": "Co3O2F4", "space_group": "P2_1/c", "property": "orbital make-up of the electronic states", "method": {"name": "r²SCAN+U (U = 2.3 eV on Co), with Löwdin's projections of the states", "program": "our DFT code", "known_error": "In our tests on eleven compounds of Cr to Ni, VASP's U, which acts on other orbitals than our DFT code's, gave the d states 1 to 9 points more of the valence edge, in one made the lowest empty state another band's, and moved the d states' centre up by up to 0.4 eV and the anion's p down by up to 0.6 in the five where those were compared, while another choice of orbitals often changes a share by 10 to 60% of itself."}, "notes": ["Our DFT code projects the states on free atoms' orbitals, made orthogonal by Löwdin's method, and our own script averages over energy, so counts and shares are approximate.", "A shell's centre is the mean energy of the middle 80% of its filled states, over all its element's atoms, and its marks are the means around their 10% and 90% points. Its count includes its share of the bonds, so a formally empty shell has one too.", "What a shell has below the lowest energy that is counted, as in the 2s bands of N, O and F, is left out, so its count can be short.", "Energies are from the valence-band top, and states are counted down to −12 eV. A shell may have gaps between its marks, so its centre is a mean and needn't be a level. Weight in a distant band can pull a mark far out, and the centre too.", "The U lowers the filled states of the shell that it acts on and raises the empty ones, so these figures depend on its size.", "The shares of the highest filled and the lowest empty state are means over any states that are degenerate with them. Those within 0.3 eV can differ, since a flatter band nearby can outweigh that state.", "The rest of the states lies in shells that aren't named, such as most elements' outer s, or in no orbital, as between the atoms. Most metals' empty p shells aren't projected on, so their neighbours' counts and shares take in part of that weight.", "The remaining notes are on the crystal's structure and ground state.", "In our tests on five chlorides and bromides, the gap in r²SCAN with a U was up to 1.5 eV too narrow. We have tested no fluoride, whose gap may be several eV too narrow.", "r²SCAN+U can choose the wrong magnetic order, or give one to a crystal that really has none."], "caution": "The crystal's structure or ground state is in some doubt; see the notes after the results.", "values": {"filled_shells": {"Co 3d": {"electrons_per_atom": 6.9, "centre_eV": -3.78, "lower_mark_eV": -6.8, "upper_mark_eV": -0.6}, "O 2p": {"electrons_per_atom": 5.0, "centre_eV": -2.87, "lower_mark_eV": -6.2, "upper_mark_eV": -0.8}, "F 2p": {"electrons_per_atom": 5.7, "centre_eV": -4.37, "lower_mark_eV": -6.5, "upper_mark_eV": -2.3}}, "shares_within_0.3_eV_of_the_valence_band_top_percent": {"Co 3d": 76, "O 2p": 16, "F 2p": 7, "the rest": 1}, "shares_within_0.3_eV_of_the_conduction_band_bottom_percent": {"Co 3d": 78, "O 2p": 17, "F 2p": 3, "the rest": 2}, "shares_of_the_highest_filled_state_percent": {"Co 3d": 66, "O 2p": 23, "F 2p": 11, "the rest": 1}, "shares_of_the_lowest_empty_state_percent": {"Co 3d": 82, "O 2p": 14, "F 2p": 2, "the rest": 2}}, "structure": {"cell": {"a": 4.547, "b": 4.616, "c": 10.301, "beta": 115.88}, "sites": [["Co", "2a", 0, 0, 0], ["Co", "4e", 0.2872, 0.0374, 0.3265], ["O", "4e", 0.033, 0.1831, 0.8336], ["F", "4e", 0.3029, 0.6865, -0.0004], ["F", "4e", 0.3832, 0.2262, 0.1692]], "relaxed_in": "r²SCAN+U (U = 2.3 eV on Co)", "starting_structure": "a calculated one from the Materials Project"}, "ground_state": {"method": "r²SCAN+U", "program": "our DFT code", "energy_above_hull_meV_per_atom": 76, "magnetic_order": "antiferromagnetic", "kind_of_order_is_decided_in_this_method": false}, "notes_on_the_results": {"notes": ["The remaining notes are on the crystal's structure and ground state.", "The electrons with a U may settle in several states, and this is the lowest that a search found in this cell."]}, "run_times": {"this_property": ["Our DFT code, r²SCAN+U single point with density of states (18 atoms, 108 k-points, 864-point k-mesh for the density of states, spin-polarised): 1.9 min on 16 vCPUs (AMD EPYC)."]}}